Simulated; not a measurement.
{"formula": "Ba9Sn3N2", "space_group": "P-3m1", "property": "band gap", "method": {"name": "HSE06, without phonons or spin–orbit coupling, but for the values that name the coupling", "program": "dft", "known_error": "In our tests HSE06 closed several narrow gaps, of up to 0.3 eV, and an optical one of 0.75 eV. A zero can also be false where the real crystal has a lower symmetry."}, "notes": ["The calculation keeps the crystal's symmetry, so it could miss a gap that needs orbitals or charges to order, or atoms to pair."], "caution": "The crystal's structure or ground state is in some doubt; see the notes after the results.", "structure": {"cell": {"a": 7.828, "c": 9.646}, "sites": [["Ba", "3e", 0.5, 0, 0], ["Ba", "6i", 0.1748, 0.8252, 0.3229], ["Sn", "1a", 0, 0, 0], ["Sn", "2d", "1/3", "2/3", 0.665], ["N", "2d", "1/3", "2/3", 0.1831]], "relaxed_in": "r²SCAN", "starting_structure": "a calculated one from the Alexandria database"}, "values": {"band_gap_eV": 0.0, "band_gap_with_spin_orbit_eV": 0.0}, "ground_state": {"method": "r²SCAN", "program": "dft", "energy_above_hull_meV_per_atom": 0, "band_gap_eV": 0.0, "band_gap_with_spin_orbit_eV": 0.0, "magnetic_order": "none"}, "notes_on_the_results": {"notes": ["The valence and conduction bands overlap, by at least 0.24 eV.", "When HSE06 is made self-consistent with spin–orbit coupling, any gap is still under 0.05 eV.", "The remaining notes are on the crystal's structure and ground state.", "The ground state's bands, in r²SCAN, touch or overlap only slightly, and that functional can close a real gap."]}, "run_times": {"this_property": ["HSE06 single point with band energies (14 atoms, 36 k-points, bands at 7 k-points): 5.8 min on 16 vCPUs (AMD EPYC).", "HSE06+SOC single point with band energies (14 atoms, 36 k-points, bands at 3 k-points): 43 min on 32 vCPUs (AMD EPYC).", "Together these used 24 vCPU-hours."]}}